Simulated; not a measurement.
{"formula": "WMo2Te4Se2", "space_group": "P-6m2", "property": "Bader charges", "method": {"name": "r²SCAN+rVV10, with Bader's analysis of the density", "program": "our DFT code", "known_error": "In our tests on over 100 crystals, our DFT code's and VASP's mean charges of an element differed by 0.01 e in the median, and by about 0.3 e at most, in perchlorates, where our DFT code's match a calculation with all the electrons."}, "notes": ["A Bader charge is not an oxidation state: in a salt it's usually smaller, and in an alloy it also counts how the atoms share the space.", "Our own script averages the atoms' charges, and gives any maximum of the density on a bond between two like atoms of a non-metal or metalloid to those atoms.", "The values leave out spin–orbit coupling.", "The remaining notes are on the crystal's structure and ground state.", "Without spin–orbit coupling, a narrow gap in r²SCAN+rVV10 of a compound of Sb, Te, Hg or Tl can be too wide as well as too narrow.", "With spin–orbit coupling a gap in r²SCAN+rVV10 is usually too narrow, so it needn't be nearer the real one than the gap without."], "values": {"mean_charges_e": {"W": 1.21, "Mo": 0.65, "Te": -0.32, "Se": -0.62}, "mean_basin_volumes_Å3": {"W": 15.2, "Mo": 15.7, "Te": 31.1, "Se": 25.5}}, "structure": {"cell": {"a": 3.451, "c": 21.523}, "sites": [["W", "1a", 0, 0, 0], ["Mo", "2h", "1/3", "2/3", 0.3167], ["Te", "2g", 0, 0, 0.2317], ["Te", "2g", 0, 0, 0.4017], ["Se", "2h", "1/3", "2/3", 0.0751]], "relaxed_in": "r²SCAN+rVV10", "starting_structure": "a calculated one from the Alexandria database"}, "ground_state": {"method": "r²SCAN+rVV10", "program": "our DFT code", "energy_above_hull_meV_per_atom": 42, "magnetic_order": "none"}, "run_times": {"this_property": ["Our DFT code, r²SCAN+rVV10 single point with Bader charges (9 atoms, 242 k-points): 26 s on 4 vCPUs (AMD EPYC)."]}}